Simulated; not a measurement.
{"formula": "CdGeAsP", "space_group": "Cc", "property": "Raman spectrum", "method": {"name": "harmonic modes at Γ, from force constants, Born charges and Raman tensors by perturbation theory in r²SCAN, with Placzek's formula for a powder's areas at 532 nm and 300 K, off resonance", "program": "The DFT code, with our own scripts for the modes, their symmetries and their areas", "known_error": "In our tests on 40 insulators, half of 110 measured Raman lines were met within 1.4%, and nine in ten within 7%."}, "notes": ["Strongest means of largest area. Widths aren't calculated, and a narrow line may stand taller.", "Only a few kinds of bond are examined in naming a mode's motion, so it may also stretch others.", "Stability away from Γ wasn't calculated."], "caution": "Some of these results are doubtful; see the notes after them.", "structure": {"cell": {"a": 8.302, "b": 8.304, "c": 6.871, "beta": 126.49}, "sites": [["Cd", "4a", 0, 0.1343, 0], ["Ge", "4a", 0.0128, 0.3795, 0.5005], ["As", "4a", 0.1481, 0.1378, 0.7493], ["P", "4a", 0.1182, 0.3931, 0.2513]], "relaxed_in": "r²SCAN", "starting_structure": "a calculated one from the Open Quantum Materials Database"}, "values": {"lines_allowed_by_symmetry": 21, "strongest_line_cm-1": null, "strongest_line_percent_of_area": null, "strongest_line_efficiency_1e-9_per_cm_per_sr": null, "total_efficiency_1e-9_per_cm_per_sr": null, "lines": [{"frequency_cm-1": 55, "symmetry": "A″", "area_percent_of_strongest": null, "kinetic_energy_and_motion": "Cd 69%, As 20%"}, {"frequency_cm-1": 55, "symmetry": "A′", "area_percent_of_strongest": null, "kinetic_energy_and_motion": "Cd 68%, As 17%"}, {"frequency_cm-1": 79, "symmetry": "A″", "area_percent_of_strongest": null, "kinetic_energy_and_motion": "Cd 81%"}, {"frequency_cm-1": 80, "symmetry": "A′", "area_percent_of_strongest": null, "kinetic_energy_and_motion": "Cd 49%, Ge 32%"}, {"frequency_cm-1": 106, "symmetry": "A″", "area_percent_of_strongest": null, "kinetic_energy_and_motion": "Ge 41%, Cd 29%, As 24%"}, {"frequency_cm-1": 107, "symmetry": "A′", "area_percent_of_strongest": null, "kinetic_energy_and_motion": "Ge 48%, Cd 28%"}, {"frequency_cm-1": 162, "symmetry": "A″", "area_percent_of_strongest": null, "kinetic_energy_and_motion": "Cd 39%, Ge 36%, As 23%"}, {"frequency_cm-1": 163, "symmetry": "A′", "area_percent_of_strongest": null, "kinetic_energy_and_motion": "Cd 39%, Ge 36%, As 23%"}, {"frequency_cm-1": 192, "symmetry": "A″", "area_percent_of_strongest": null, "kinetic_energy_and_motion": "As 80%, Cd 19%"}, {"frequency_cm-1": 196, "symmetry": "A′", "area_percent_of_strongest": null, "kinetic_energy_and_motion": "As 71%, Cd 25%"}, {"frequency_cm-1": 209, "symmetry": "A″", "area_percent_of_strongest": null, "kinetic_energy_and_motion": "Ge 68%, Cd 16%"}, {"frequency_cm-1": 224, "symmetry": "A′", "area_percent_of_strongest": null, "kinetic_energy_and_motion": "As 56%, Ge 31%; stretches Ge–As"}, {"frequency_cm-1": 235, "symmetry": "A″", "area_percent_of_strongest": null, "kinetic_energy_and_motion": "As 66%, Ge 25%; stretches Ge–As"}, {"frequency_cm-1": 255, "symmetry": "A″", "area_percent_of_strongest": null, "kinetic_energy_and_motion": "Ge 53%, As 44%; stretches Ge–As"}, {"frequency_cm-1": 265, "symmetry": "A′", "area_percent_of_strongest": null, "kinetic_energy_and_motion": "As 53%, Ge 47%; stretches Ge–As"}, {"frequency_cm-1": 286, "symmetry": "A′", "area_percent_of_strongest": null, "kinetic_energy_and_motion": "P 85%"}, {"frequency_cm-1": 288, "symmetry": "A″", "area_percent_of_strongest": null, "kinetic_energy_and_motion": "P 91%"}, {"frequency_cm-1": 326, "symmetry": "A′", "area_percent_of_strongest": null, "kinetic_energy_and_motion": "P 77%, Ge 21%; stretches Ge–P"}, {"frequency_cm-1": 347, "symmetry": "A″", "area_percent_of_strongest": null, "kinetic_energy_and_motion": "P 78%, Ge 20%; stretches Ge–P"}, {"frequency_cm-1": 352, "symmetry": "A″", "area_percent_of_strongest": null, "kinetic_energy_and_motion": "P 85%; stretches Ge–P"}, {"frequency_cm-1": 367, "symmetry": "A′", "area_percent_of_strongest": null, "kinetic_energy_and_motion": "P 77%, Ge 22%; stretches Ge–P"}], "optical_modes_by_where_symmetry_allows_them": {"Raman and infrared": "10A′ + 11A″"}, "mean_electronic_permittivity": 12.42}, "ground_state": {"method": "r²SCAN", "program": "dft", "energy_above_hull_meV_per_atom": 3, "magnetic_order": "none"}, "notes_on_the_results": {"notes": ["In r²SCAN the least direct gap is only 0.65 eV, under our limit of 0.7 eV, below which a response of third order depends strongly on the gap, and may not be converged. So the lines' areas are unsettled, and nothing that rests on them counts as a value.", "By the unsettled areas, the line of largest area, at 224 cm⁻¹ and of symmetry A′, has an efficiency of 5446 × 10⁻⁹ per cm and steradian, and 30% of the area of all the transverse lines. Together, they have 17967 × 10⁻⁹ per cm and steradian.", "In the vibration at 224 cm⁻¹, with the largest move of an atom taken as 0.1 Å, the first-order changes of length include +0.09 to +0.10 Å for Ge–As (2.43 to 2.44 Å long), −0.06 to −0.04 Å for Cd–P (2.56 Å long) and −0.07 to −0.06 Å for Cd–As (2.65 Å long).", "With a least direct gap of only 0.65 eV in r²SCAN, the Raman strengths are rough, and in our test a gap of 1.2 eV gave ZnO the wrong strongest line. They grow fast as a gap narrows, so any error in the gap shows in them, and a laser of 2.33 eV that is near the real gap, or above it, gives other strengths, by resonance.", "Polar modes are given at their transverse frequencies, with only the Raman area that is scattered within about 15 cm⁻¹ of those. Their longitudinal and oblique waves scatter at other frequencies, up to 378 cm⁻¹, and are left out of the lines, the total and the shares.", "The remaining notes are on the crystal's structure and ground state.", "At its size, the gap in r²SCAN is typically 20 to 40% too narrow, by our tests, and can be under half the real one."]}, "run_times": {"this_property": ["r²SCAN DFPT Γ-point phonons, permittivity and Born charges with their ground state (8 atoms, 200 k-points, further k-points of its own for the field's response): 4.7 min on 16 vCPUs (AMD EPYC).", "r²SCAN DFPT Raman tensors and χ⁽²⁾ with their ground state (8 atoms, 4×4×4 k-mesh, 648-point k-mesh for the density and further k-points of its own for the field's response): 19 min on 16 vCPUs (AMD EPYC).", "Together these used 6.2 vCPU-hours."]}}